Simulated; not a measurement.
{"film": "Ni", "face": "Ni(111)", "precursor": "Ni(acac)2", "co_reactants": ["(CH3)3CNH2"], "abbreviations": {"Hacac": "acetylacetone (enol), C5H8O2", "acac": "acetylacetonate, C5H7O2"}, "about": "A calculated cycle of thermal atomic layer deposition (ALD), in growth on one face of the film itself, so it says nothing of nucleation on another material. Its values are calculated, and use a measurement only where they say so. The precursor and the process may never have been tried, and volatility wasn't calculated. * marks an adsorbed species, (g) a gas and (s) a solid. Formulas show which atoms are joined, and no multiple bonds.", "caveat": "In rev-vdW-DF2's tests of this slab with Cl, CO and an adatom, a finer k-mesh than the energies' moved an energy of adsorption by up to 0.01 eV (0.8%), a wider cell (where the site was the same) by 0.007 eV (0.4%), and more held layers by 0.01 eV (0.6%), where the percentages are of those energies' mean size. r²SCAN+rVV10 makes the clean slab a stronger magnet than rev-vdW-DF2 does (0.81 μB an atom against 0.65), and can stand apart on it: counted from CH₄ and H₂, it puts a C atom 0.48 eV higher, against at most 0.13 on the pure metals without spin.", "series": ["Thermal ALD on Ni(111) with (CH3)3CNH2, in which the metal's precursor changes", "Thermal ALD on Ni(111) from Ni(acac)2, in which the co-reactant changes", "Thermal ALD from Ni(acac)2 and (CH3)3CNH2, in which the film or its face changes"], "conditions": "Ni(acac)2 at 10 Pa for 2 s, then (CH3)3CNH2 at 100 Pa for 10 s, each followed by 5 s in vacuum.", "method": {"slab": "The slab was cut from the crystal at rev-vdW-DF2's lattice (a = 3.497 Å), and is 6.1 Å thick, with its lowest 50% of atoms held. It's a magnet in rev-vdW-DF2, with up to 0.7 μB on an atom, and the learned potentials that proposed its structures take no spin.", "dft": "Plane-wave PAW DFT in our DFT code. Each adsorbed fragment and each step was calculated alone on a slab about 11 to 14 Å wide. Learned potentials proposed poses and paths, and rev-vdW-DF2 gave the structures and the adsorbates' harmonic vibrations. r²SCAN+rVV10, optB88-vdW and RPBE are single points on those. optB88-vdW is close kin to rev-vdW-DF2, so their agreement shows little. RPBE has no dispersion, and can leave a molecule unbound on those structures, which acts as a false barrier to its landing, so its kinetics means little for bulky precursors.", "network": "The steps were listed by rule: the loss of each ligand, the scissions of small fragments, chosen transfers of H and of ligands, and the ways to volatile products. A step outside that list may be faster. A metal complex or silane that any of our cycles doses is taken only in the pose in which it lands, even where a step makes it on the face. Some have a form that is lower by 0.2 to about 2 eV, so such a step can be far too slow. A larger ligand breaks down only by the one or two routes that a rough search with the learned potential PET-MAD found easiest, and takes H in one order. That choice matters: for one Ru precursor, adding other cycles' carbon fragments cut the growth 7 to 600 times, and the precursor's own deposition thousands of times.", "rates": "Harmonic transition-state theory, on the adsorbates' own modes less a saddle's lowest, with those under 50 cm⁻¹ raised to that, and ideal gases with their full entropy. There's no tunnelling, and equivalent paths count once. Diffusion and a molecule's landing in its adsorbed state are assumed to have no barrier. An atom joins or leaves a solid, with no barrier, as a bare adatom. On a flat face a lone one usually lies well above the solid, so the last ligand may leave more easily at a real step or island. A metal atom can also do so with one of the face's O, as at a kink, and in a further run with one halogen. Either can give etching, which may or may not be real. Where DFT's layers of a compound film's own elements, or of Al or Zn, gather into islands, atoms also pass straight between those and the solids, which can speed etching as well as growth, though a step's values are a lone adatom's. Other atoms first have to leave theirs.", "simulation": "Our own mean-field rate equations, with 15 sites a nm² and nothing fitted to measurements, ran from the clean face for up to 100 cycles. Residues can go on building up for thousands, so even a growth that isn't marked as still changing may later fall, or stop. By-products never return, one with a metal, Si or B but no C or H leaves no faster than its vapour pressure in that functional allows (where it isn't also a reactant, and the calculated solids and 100 Pa of O2 can make it up; RPBE's is often many powers of ten above the others', and can give false etching), and the face keeps its structure. In a cycle, residues stay on top and block the face, and a solid that their chemical potentials favour is only noted. The precursor was also run by itself, on the steps that all its cycles on this face share, and once more with its metal's carbides, nitrides, oxides and phosphides free to grow and one atomic layer of the film within reach. Any carbon of its own can also become graphite, with no barrier, in a third such run, and in no other. In those three its own O, and its N except on a nitride, are crowded as its other fragments are. No other solid has a surface of its own, so the model can miss the growth of an oxide that ends a real window. The cycles ended sooner only where they repeated exactly, or were very slow to integrate. Any others are marked as still changing if their deposit varied by over 5% plus 0.005 atoms a nm² in the last 30, unless they swing. A swing's mean can depend on the time steps. Bare foreign adatoms that are under 1e-20 a site name no solid, unless the face also holds islands of them, or bare carbon chains.", "crowding": "A fragment's binding weakens as in DFT's layers of it, or of one with the same two or more atoms other than H, and steeply beyond the densest, which a small cell can make too sharp for a large ligand. Any other, and NH3, is raised by the layer's spreading pressure times its van der Waals footprint, and if it's volatile by at most its binding. Any attraction in DFT's layers is left out, unless single atoms gather into islands. A gas with a calculated vapour pressure counts as volatile above 1e-4 Pa, a sharp switch that can itself start or stop the growth. Only this cycle's own layers lend their curves, so another cycle on this face may crowd the same fragment differently. A molecule that may lie on top of the layer takes almost no room, so one that evaporates slowly can pile up past a layer. A metal complex's saddle is raised as its reactants are, and any other by the mean of its two sides. There are no hydrogen bonds between unlike species, so NH3 and H2O are hindered too much. In 5678 of our rev-vdW-DF2 calculations of a fragment or a saddle in a layer of another, made after this rule was chosen, the mean rise was 0.52 eV, and 0.80 eV by this rule, whose mean error was 0.50 eV (77% of the rises' mean size). 40% of those layers were of O, CO, Cl or F, and 75% on pure metals. A full layer can jam, since a step's products need their whole size in it, which can give a false lack of growth. Growth can be very sensitive to those sizes: making one residue 7% smaller cut one cycle's a hundredfold, and giving fragments that differ only in H their own sizes, in place of one, moved some onsets by over 200 K, in several functionals alike. The model also assumes that H crowds only H, that bare metal atoms crowd only each other, that a co-reactant's own O, N, halogen, Si, B, Al or Zn species crowd only each other (but for O beside a halide or oxide precursor), and that all the rest crowd each other. In DFT's layers those groups do crowd each other. The assumption stands in for a real layer's defects and for reactions on top of it, so the groups' amounts can add up to more than a real face holds. One further run has a single group. Where a layer was calculated in two cells, and its lone fragment binds more strongly in the wider one than in the narrower, that gain is left out, as is any smaller repulsion."}, "checks_against_measurements": ["This model missed our pass mark against published processes (70% of each outcome right, and temperatures within 50 K, better than guessing their median and 75% in order). So did an earlier version, whose cases guided its changes. It ran at its own doses, on flat faces, and is fitted to no case, but wasn't built blind to any. Growth counted, self-limited or not, at any temperature that the paper tried, unless one foreign solid stayed favoured. The figures are rev-vdW-DF2's. Its new cases are too few for a pass. Of 6 processes that grew the metal, it grew it in 3, but all of those are just old cases with one more dose. In 6 that grew an oxide or a nitride, it grew no metal, but nothing else either. For 7 precursors, its temperatures of decomposition were a mean 219 K from the published ones (42% of the absolute temperature; +162 K with its sign), or 120 K (23%; +40 K) if their carbon can become graphite, against 85 K for guessing their median. Many of the published ones are only upper bounds, and one is disputed. On the old cases, which are no test of the changes, it grew the metal in 19 of the 24 that did (RPBE in 4, and rev-vdW-DF2 in 2 if every adsorbate crowds every other), and wrongly in 3 of the 11 that didn't. It was off by 78 K (16%; +58 K) in 18 lowest reported temperatures of growth, against 47 K for guessing, and by 267 K (50%; +255 K) in 8 of decomposition, or 126 K (24%; +37 K) with graphite, against 86 K. Temperatures outside 50 to 650 °C count as those ends, and without graphite 9 of the 15 precursors didn't decompose below 650 °C. Most of the processes that grew the metal burn the ligands of Ru, Rh or Ir, and none confirms the model's growth from a chloride, or of a silicide or an aluminide.", "The model also missed our pass mark on published processes for Co, Cu, Ni, Pt, W and four nitrides, with no silicide or aluminide among them. They were listed beforehand, but the model was then changed after runs on closely related cycles, and a few weren't calculated. In rev-vdW-DF2 it grew the metal in 13 of 15 that did (7 if every adsorbate crowds every other, and 4 in RPBE), though two of those were only a Cu precursor's own decomposition. The count stayed at 13 until more of nitrogen's steps were added, which made it 14, but that came after these results had been seen, so the gain is no test. It grew the metal in just 2 of 12 more that had been set aside as poorer tests. It grew a conducting nitride in 2 of 10 that did, and only from 450 °C. Of 28 that gave an oxide, another nitride or nothing, it wrongly grew the conductor in 11 (4 with that crowding), and nothing in 14. With O₂ or O₃ as the only co-reactant, all 12 processes of Co, Cu, Ni and W really gave oxides, but it gave the metal in 7. It was off by a mean 122 K (23% of the absolute temperature; +89 K with its sign) in 11 lowest reported temperatures of growth, most of all on the nitrides, against 79 K for guessing their median. In 11 temperatures of decomposition, many only bounds and none on Cu or Ni, it was off by 264 K (51%; +264 K), or 135 K (26%; +84 K) with graphite, against 66 K. Those figures count as 650 °C the 2 that didn't grow below that, and the 7 that didn't decompose (1 with graphite).", "Against the tabulated enthalpies of 26 whole reactions of 12 precursors (halides, carbonyls and RuO₄), for each molecule of precursor, the mean absolute error was 1.57 eV (47% of the mean size) in rev-vdW-DF2, 1.59 (47%) in r²SCAN+rVV10, 1.94 (57%) in optB88-vdW and 1.76 (52%) in RPBE. Every one was too far uphill in every method, so the methods' spread doesn't show this error. VASP repeated three of them in all but RPBE, and was a further 0.05 to 0.36 eV uphill (2% to 13% of the error). In rev-vdW-DF2, 93 differences between them of over 0.3 eV (5.1 on average) were 15% off, and 95% had the right sign. So rev-vdW-DF2 missed our pass mark (0.5 eV and 15%). For 3 that burn two precursors' ligands, the mean absolute error was 5.53 eV (8.9% of the mean size) in rev-vdW-DF2, 4.46 (7.1%) in r²SCAN+rVV10, 5.67 (9.1%) in optB88-vdW and 4.88 (7.8%) in RPBE. So rev-vdW-DF2 missed our pass mark (the same).", "Against 15 barriers of small molecules on Ru, Rh, Ir and NiAl, derived from measurements (three are those of functionals that match molecular beams, one of them RPBE), the mean absolute error was 0.41 eV (46% of the mean size) in rev-vdW-DF2, 0.50 (55%) in r²SCAN+rVV10, 0.35 (39%) in optB88-vdW and 0.16 (18%) in RPBE. On average rev-vdW-DF2 put the 7 from the gas 0.56 eV (77%) too low, the 5 splittings on the surface 0.29 eV (31%) too low and the 3 recombinations 0.28 eV (22%) too high. In rev-vdW-DF2, 29 differences between them of over 0.2 eV (0.87 on average) were 58% off, and 86% had the right sign. So rev-vdW-DF2 missed our pass mark (0.2 eV and 25%, with differences under 50% off and 85% right in sign). RPBE met it. Trends between faces are barely tested. No measured case had a halogen, a precursor or a large ligand, or was on Mo or a silicide.", "Against 9 binding energies of H, O and small molecules on Ru, Rh and Ir, derived from measurements, the mean absolute error was 0.33 eV (29% of the mean size) in rev-vdW-DF2, 0.49 (43%) in r²SCAN+rVV10, 0.33 (29%) in optB88-vdW and 0.29 (25%) in RPBE. In rev-vdW-DF2, all of them were too strong. RPBE's error is mostly that of NH₃ and two alkanes, which it binds too weakly or not at all. In rev-vdW-DF2, 7 differences between them of over 0.2 eV (0.61 on average) were 25% off, and 100% had the right sign. So rev-vdW-DF2 missed our pass mark (0.2 eV and 25%, with differences under 50% off and 85% right in sign). Trends between faces are barely tested. No measured case had a halogen, a precursor or a large ligand, or was on Mo or a compound."], "this_network": {"fragments": 92, "steps": {"with a saddle": 146, "with no saddle on their lowest proposed path": 1}, "layers": 17}, "how_steps_are_given": "Each functional's list is the reaction energy and the barrier (electronic, in eV), and log10 of the rate constant per second at 200, 300 and 400 °C. All are for the bare face, and count from reactants that lie apart, so crowding changes them. A rate is the constant times each reactant's coverage, and a landing's is for one site at its dose's pressure. The bonds and the prefactor are rev-vdW-DF2's, and the prefactor goes with the electronic barrier at 300 °C. The lists of fastest steps rank only scissions, chosen transfers and desorption, and not additions or most other reverse steps, which may be faster.", "cycle": {"simulation": "rev-vdW-DF2's at 400 °C", "outcome": "no growth of Ni, with solid C favoured", "route": "A closed route for one unit of film, which doesn't run at any useful rate. It's pieced together from the commonest steps in any of that simulation's cycles, with a preference for taking up a co-reactant and for ordinary by-products.", "net": {"reaction": "Ni(acac)2(g) + 1/2 (CH3)3CNH2(g) → Ni(s) + 2 Hacac(g) + 3/4 C2H4(g) + 1/2 HCN(g)", "electronic energy, and free energy at 200, 300 and 400 °C with each gas at 1 bar, in eV": {"rev-vdW-DF2": [1.52, -0.14, -0.45, -0.75], "r²SCAN+rVV10": [1.92, 0.26, -0.04, -0.34], "optB88-vdW": [1.65, -0.01, -0.32, -0.62], "RPBE": [1.13, -0.53, -0.84, -1.13]}, "agreement": "The functionals agree on the sign at 300 °C, where they differ by up to 0.80 eV, or 194% of its mean size.", "by_other_methods": {"about": "Enthalpy at 298 K, partly from measurement. The gases and the solid's free atoms are in each method, in Gaussians, with rev-vdW-DF2's vibrations. The atoms condense by their elements' measured enthalpies of sublimation (CRC Handbook, 2000), and a compound forms from its elements in rev-vdW-DF2. It has no spin–orbit coupling, whose lowering of a heavy atom would put deposition further downhill. No rate or simulation uses it. Against the tabulated enthalpies of 12 reductions of gaseous halides and oxides by H₂, the mean absolute error was 0.46 eV (20% of the mean size) in ωB97M-V, 0.55 (23%) in ωB97M(2) and 0.35 (15%) in CCSD(T). So ωB97M-V missed our pass mark (0.5 eV and 15%). On the 26 reactions by which the slabs' methods were checked, the mean absolute error was 0.72 eV (21% of the mean size) in ωB97M-V, 0.85 (25%) in ωB97M(2) and 0.32 (9.4%) in CCSD(T). On the 3 that burn ligands, the mean absolute error was 1.68 eV (2.7% of the mean size) in ωB97M-V, 1.68 (2.7%) in ωB97M(2) and 0.32 (2.1%) in CCSD(T) (on the 1 that gave a value). No scored case had Rh or Ir. The double hybrid ωB97M(2) can break down on Ni and Co complexes: it gives 4.0 eV for Ni(CO)4 → Ni + 4 CO, over twice CCSD(T)'s 1.9. No scored case had Co.", "enthalpy_at_25_°C_eV": {"CCSD(T)": 1.6, "ωB97M-V": 1.2, "ωB97M(2)": 1.89}}}, "doses": [{"dose": "Ni(acac)2", "sum": "Ni(acac)2(g) + 5 CHCC* → Ni(s) + 2 Hacac(g) + 3/4 C2H4(g) + 9/2 CCC*", "steps": [{"step": "Ni(acac)2(g) → Ni(acac)2*", "rev-vdW-DF2": [-2.17, 0.0, 3.7, 3.7, 3.6], "r²SCAN+rVV10": [-2.93, 0.0, 3.7, 3.7, 3.6], "optB88-vdW": [-2.18, 0.0, 3.7, 3.7, 3.6], "RPBE": [1.53, 1.53, -20.2, -17.4, -15.4]}, {"step": "Ni(acac)2* → Ni(acac)* + acac*", "note": "Its lowest proposed path only rose, with no saddle, so the barrier is a lower bound for that path.", "rev-vdW-DF2": [0.31, 0.6, 7.4, 8.6, 9.4], "r²SCAN+rVV10": [0.21, 0.39, 9.7, 10.5, 11.1], "optB88-vdW": [0.26, 0.52, 8.3, 9.3, 10.0], "RPBE": [-0.87, 0.25, 11.2, 11.7, 12.1], "log10_prefactor": 13.9}, {"step": "Ni(acac)* → Ni* + acac*", "rev-vdW-DF2": [0.36, 0.71, 4.5, 5.6, 6.5], "r²SCAN+rVV10": [0.31, 0.67, 4.8, 6.0, 6.8], "optB88-vdW": [0.48, 0.82, 3.3, 4.7, 5.7], "RPBE": [1.34, 1.74, -6.5, -3.4, -1.2], "bonds_at_the_saddle": "Ni–O 2.44 Å", "log10_prefactor": 11.9}, {"step": "CHCC* → CCC* + H*", "times": "5", "rev-vdW-DF2": [0.37, 1.16, 2.4, 4.3, 5.7], "r²SCAN+rVV10": [0.37, 1.14, 2.6, 4.5, 5.9], "optB88-vdW": [0.42, 1.23, 1.6, 3.7, 5.2], "RPBE": [0.49, 1.29, 1.0, 3.2, 4.8], "bonds_at_the_saddle": "C–H 1.62 Å", "log10_prefactor": 14.6}, {"step": "acac* + H* → Hacac*", "times": "2", "rev-vdW-DF2": [0.47, 1.11, 2.2, 4.2, 5.6], "r²SCAN+rVV10": [0.71, 1.39, -0.7, 1.8, 3.6], "optB88-vdW": [0.45, 1.13, 2.0, 4.0, 5.5], "RPBE": [0.28, 1.03, 3.0, 4.9, 6.2], "bonds_at_the_saddle": "O–H 1.39 Å", "log10_prefactor": 14.0}, {"step": "Hacac* → Hacac(g)", "times": "2", "rev-vdW-DF2": [1.13, 1.13, 7.1, 9.1, 10.5], "r²SCAN+rVV10": [1.55, 1.55, 2.7, 5.5, 7.4], "optB88-vdW": [1.15, 1.15, 7.0, 9.0, 10.4], "RPBE": [-0.7, 0.0, 13.0, 13.1, 13.1], "log10_prefactor": 19.1}, {"step": "CCC* → C2* + C*", "times": "1/2", "rev-vdW-DF2": [0.28, 1.41, -1.9, 0.7, 2.5], "r²SCAN+rVV10": [0.24, 1.55, -3.4, -0.5, 1.4], "optB88-vdW": [0.3, 1.46, -2.4, 0.2, 2.1], "RPBE": [0.34, 1.58, -3.7, -0.8, 1.2], "bonds_at_the_saddle": "C–C 1.69 Å", "log10_prefactor": 13.1}, {"step": "2 C* → C2*", "times": "1/4", "rev-vdW-DF2": [-0.36, 1.11, 1.7, 3.7, 5.2], "r²SCAN+rVV10": [-0.66, 1.13, 1.5, 3.5, 5.0], "optB88-vdW": [-0.37, 1.12, 1.6, 3.6, 5.1], "RPBE": [-0.51, 1.05, 2.4, 4.3, 5.6], "bonds_at_the_saddle": "C–C 2.00 Å", "log10_prefactor": 13.5}, {"step": "C2* + H* → CHC*", "times": "3/4", "rev-vdW-DF2": [-0.51, 0.79, 5.5, 6.9, 7.9], "r²SCAN+rVV10": [-0.42, 0.86, 4.7, 6.3, 7.4], "optB88-vdW": [-0.53, 0.82, 5.1, 6.6, 7.6], "RPBE": [-0.57, 0.78, 5.6, 7.0, 7.9], "bonds_at_the_saddle": "C–H 1.46 Å", "log10_prefactor": 13.8}, {"step": "CHC* + H* → C2H2*", "times": "3/4", "rev-vdW-DF2": [-0.31, 0.82, 5.1, 6.6, 7.7], "r²SCAN+rVV10": [-0.29, 0.84, 4.9, 6.5, 7.6], "optB88-vdW": [-0.34, 0.83, 4.9, 6.5, 7.6], "RPBE": [-0.39, 0.85, 4.8, 6.3, 7.5], "bonds_at_the_saddle": "C–H 1.77 Å", "log10_prefactor": 13.8}, {"step": "C2H2* + H* → CH2CH*", "times": "3/4", "rev-vdW-DF2": [0.68, 0.93, 3.0, 4.7, 6.0], "r²SCAN+rVV10": [0.66, 0.91, 3.1, 4.8, 6.0], "optB88-vdW": [0.59, 0.93, 3.0, 4.7, 6.0], "RPBE": [0.53, 0.88, 3.4, 5.1, 6.3], "bonds_at_the_saddle": "C–H 1.27 Å", "log10_prefactor": 12.9}, {"step": "CH2CH* + H* → C2H4*", "times": "3/4", "rev-vdW-DF2": [-0.02, 0.58, 7.2, 8.3, 9.1], "r²SCAN+rVV10": [-0.04, 0.58, 7.2, 8.4, 9.1], "optB88-vdW": [-0.08, 0.58, 7.1, 8.3, 9.1], "RPBE": [-0.13, 0.57, 7.3, 8.4, 9.2], "bonds_at_the_saddle": "C–H 1.75 Å", "log10_prefactor": 13.4}, {"step": "C2H4* → C2H4(g)", "times": "3/4", "rev-vdW-DF2": [1.1, 1.1, 5.0, 7.0, 8.3], "r²SCAN+rVV10": [1.29, 1.29, 3.0, 5.3, 6.9], "optB88-vdW": [1.01, 1.01, 5.9, 7.8, 9.0], "RPBE": [0.24, 0.24, 13.0, 13.1, 13.1], "log10_prefactor": 16.7}, {"step": "Ni* → Ni(s)", "reaction_energy_eV": {"rev-vdW-DF2": -1.17, "r²SCAN+rVV10": -1.26, "optB88-vdW": -1.11, "RPBE": -1.05}}]}, {"dose": "(CH3)3CNH2", "sum": "1/2 (CH3)3CNH2(g) + 9/2 CCC* → 1/2 HCN(g) + 5 CHCC*", "steps": [{"step": "(CH3)3CNH2(g) → (CH3)3CNH2*", "times": "1/2", "rev-vdW-DF2": [-1.24, 0.0, 5.0, 4.9, 4.9], "r²SCAN+rVV10": [-1.36, 0.0, 5.0, 4.9, 4.9], "optB88-vdW": [-1.33, 0.0, 5.0, 4.9, 4.9], "RPBE": [-0.2, 0.0, 2.1, 2.0, 1.9]}, {"step": "(CH3)3CNH2* → CH3C(CH2)(CH3)NH2* + H*", "times": "1/2", "rev-vdW-DF2": [0.15, 0.78, 5.6, 6.7, 7.6], "r²SCAN+rVV10": [0.03, 0.8, 5.4, 6.6, 7.5], "optB88-vdW": [0.28, 0.89, 4.5, 5.8, 6.8], "RPBE": [0.58, 1.09, 2.3, 4.0, 5.3], "bonds_at_the_saddle": "C–H 1.57 Å", "log10_prefactor": 13.6}, {"step": "CH3C(CH2)(CH3)NH2* → CH3C(CH)(CH3)NH2* + H*", "times": "1/2", "rev-vdW-DF2": [-0.29, 0.4, 10.1, 10.6, 11.0], "r²SCAN+rVV10": [-0.21, 0.48, 9.1, 9.9, 10.4], "optB88-vdW": [-0.21, 0.47, 9.3, 10.0, 10.5], "RPBE": [-0.15, 0.5, 9.0, 9.8, 10.3], "bonds_at_the_saddle": "C–H 1.59 Å", "log10_prefactor": 14.1}, {"step": "CH3C(CH)(CH3)NH2* → CH3C(C)(CH3)NH2* + H*", "times": "1/2", "rev-vdW-DF2": [-0.27, 0.38, 10.1, 10.6, 11.0], "r²SCAN+rVV10": [-0.18, 0.47, 9.1, 9.8, 10.3], "optB88-vdW": [-0.25, 0.4, 9.8, 10.4, 10.8], "RPBE": [-0.22, 0.43, 9.5, 10.1, 10.6], "bonds_at_the_saddle": "C–H 1.72 Å", "log10_prefactor": 13.9}, {"step": "CH3C(C)(CH3)NH2* → CH3C(C)CH3* + NH2*", "times": "1/2", "rev-vdW-DF2": [-0.17, 1.05, 3.0, 4.9, 6.2], "r²SCAN+rVV10": [-0.26, 1.13, 2.3, 4.2, 5.6], "optB88-vdW": [-0.18, 1.06, 2.9, 4.8, 6.1], "RPBE": [-0.16, 1.15, 2.0, 4.0, 5.4], "bonds_at_the_saddle": "C–N 2.04 Å", "log10_prefactor": 14.1}, {"step": "CH3C(C)CH3* → CH3C(C)CH2* + H*", "times": "1/2", "rev-vdW-DF2": [0.1, 0.8, 5.5, 6.7, 7.6], "r²SCAN+rVV10": [0.03, 0.86, 4.8, 6.1, 7.1], "optB88-vdW": [0.25, 0.91, 4.3, 5.7, 6.7], "RPBE": [0.45, 1.05, 2.8, 4.5, 5.7], "bonds_at_the_saddle": "C–H 1.54 Å", "log10_prefactor": 13.7}, {"step": "CH3C(C)CH2* → CH3C(C)CH* + H*", "times": "1/2", "rev-vdW-DF2": [-0.08, 0.51, 9.0, 9.7, 10.3], "r²SCAN+rVV10": [0.01, 0.57, 8.3, 9.2, 9.8], "optB88-vdW": [-0.05, 0.56, 8.4, 9.3, 9.9], "RPBE": [-0.03, 0.56, 8.4, 9.3, 9.9], "bonds_at_the_saddle": "C–H 1.70 Å", "log10_prefactor": 14.2}, {"step": "CH3C(C)CH* → CH3C(C)C* + H*", "times": "1/2", "rev-vdW-DF2": [0.1, 0.75, 6.3, 7.5, 8.4], "r²SCAN+rVV10": [0.1, 0.79, 5.8, 7.1, 8.1], "optB88-vdW": [0.15, 0.8, 5.7, 7.0, 8.0], "RPBE": [0.17, 0.84, 5.3, 6.7, 7.7], "bonds_at_the_saddle": "C–H 1.79 Å", "log10_prefactor": 14.1}, {"step": "CH3C(C)C* → CH2C(C)C* + H*", "times": "1/2", "rev-vdW-DF2": [0.69, 1.32, 0.1, 2.3, 3.9], "r²SCAN+rVV10": [0.79, 1.41, -0.8, 1.5, 3.2], "optB88-vdW": [0.71, 1.41, -0.8, 1.5, 3.2], "RPBE": [0.7, 1.55, -2.4, 0.3, 2.1], "bonds_at_the_saddle": "C–H 1.55 Å", "log10_prefactor": 13.9}, {"step": "CH2C(C)C* → CHC(C)C* + H*", "times": "1/2", "rev-vdW-DF2": [0.4, 0.95, 4.1, 5.6, 6.7], "r²SCAN+rVV10": [0.41, 0.97, 3.9, 5.4, 6.5], "optB88-vdW": [0.53, 1.09, 2.6, 4.3, 5.6], "RPBE": [0.8, 1.36, -0.3, 2.0, 3.6], "bonds_at_the_saddle": "C–H 1.80 Å", "log10_prefactor": 13.9}, {"step": "CHC(C)C* → CCC* + CH*", "times": "1/2", "rev-vdW-DF2": [-0.46, 0.53, 8.1, 9.0, 9.7], "r²SCAN+rVV10": [-0.54, 0.35, 10.0, 10.6, 11.1], "optB88-vdW": [-0.49, 0.57, 7.6, 8.7, 9.4], "RPBE": [-0.44, 0.59, 7.4, 8.5, 9.3], "bonds_at_the_saddle": "C–C 1.94 Å", "log10_prefactor": 13.7}, {"step": "NH2* → NH* + H*", "times": "1/2", "rev-vdW-DF2": [-0.38, 0.74, 7.2, 8.2, 9.0], "r²SCAN+rVV10": [-0.31, 0.8, 6.5, 7.7, 8.5], "optB88-vdW": [-0.32, 0.82, 6.3, 7.5, 8.3], "RPBE": [-0.23, 0.87, 5.7, 7.0, 8.0], "bonds_at_the_saddle": "N–H 1.36 Å", "log10_prefactor": 14.7}, {"step": "NH* → H* + N*", "times": "1/2", "rev-vdW-DF2": [0.29, 1.37, 0.8, 3.1, 4.7], "r²SCAN+rVV10": [0.36, 1.47, -0.3, 2.2, 3.9], "optB88-vdW": [0.32, 1.43, 0.2, 2.6, 4.3], "RPBE": [0.35, 1.4, 0.5, 2.8, 4.4], "bonds_at_the_saddle": "N–H 1.39 Å", "log10_prefactor": 15.1}, {"step": "CCC* + H* → CHCC*", "times": "5", "rev-vdW-DF2": [-0.37, 0.79, 5.3, 6.8, 7.8], "r²SCAN+rVV10": [-0.37, 0.77, 5.5, 6.9, 7.9], "optB88-vdW": [-0.42, 0.82, 5.0, 6.6, 7.6], "RPBE": [-0.49, 0.8, 5.2, 6.7, 7.7], "bonds_at_the_saddle": "C–H 1.62 Å", "log10_prefactor": 13.7}, {"step": "CH* + N* → HCN*", "times": "1/2", "rev-vdW-DF2": [-0.06, 1.17, 0.8, 3.0, 4.5], "r²SCAN+rVV10": [-0.3, 1.12, 1.3, 3.4, 4.9], "optB88-vdW": [-0.04, 1.19, 0.6, 2.8, 4.4], "RPBE": [-0.07, 1.19, 0.6, 2.9, 4.4], "bonds_at_the_saddle": "C–N 1.84 Å", "log10_prefactor": 13.3}, {"step": "HCN* → HCN(g)", "times": "1/2", "rev-vdW-DF2": [1.7, 1.7, -0.9, 2.2, 4.3], "r²SCAN+rVV10": [1.92, 1.92, -3.2, 0.3, 2.7], "optB88-vdW": [1.55, 1.55, 0.7, 3.5, 5.4], "RPBE": [0.83, 0.83, 8.3, 9.8, 10.8], "log10_prefactor": 17.1}]}]}, "competing_reactions": {"fastest_steps_of_each_reactant_and_ligand": {"Ni(acac)2*": [{"step": "Ni(acac)2* → Ni(CH3C(O)CHC(CH2)O)(acac)* + H*", "rev-vdW-DF2": [-0.3, 0.44, 10.3, 10.9, 11.4], "r²SCAN+rVV10": [-0.62, 0.17, 13.0, 13.1, 13.1], "optB88-vdW": [-0.28, 0.49, 9.8, 10.5, 11.0], "RPBE": [-0.27, 0.43, 10.5, 11.1, 11.5], "bonds_at_the_saddle": "C–H 1.45 Å", "log10_prefactor": 14.8}, {"step": "Ni(acac)2* → Ni(acac)* + acac*", "values": "as above"}, {"step": "Ni(acac)2* + H* → Ni(acac)* + Hacac*", "note": "Its top is the highest of several saddles.", "rev-vdW-DF2": [0.78, 1.18, 0.7, 3.1, 4.9], "r²SCAN+rVV10": [0.92, 1.28, -0.3, 2.3, 4.2], "optB88-vdW": [0.71, 1.09, 1.6, 3.9, 5.5], "RPBE": [-0.58, 0.56, 7.3, 8.6, 9.5], "bonds_at_the_saddle": "Ni–O 2.45 Å, O–H 0.99 Å", "log10_prefactor": 13.6}, {"step": "Ni(acac)2* → Ni(acac)2(g)", "rev-vdW-DF2": [2.17, 2.17, -2.7, 1.5, 4.3], "r²SCAN+rVV10": [2.93, 2.93, -10.7, -5.2, -1.3], "optB88-vdW": [2.18, 2.18, -2.7, 1.4, 4.3], "RPBE": [-1.53, 0.0, 13.0, 13.1, 13.1], "log10_prefactor": 20.6}], "(CH3)3CNH2*": [{"step": "(CH3)3CNH2* → (CH3)3CNH2(g)", "rev-vdW-DF2": [1.24, 1.24, 4.8, 7.0, 8.4], "r²SCAN+rVV10": [1.36, 1.36, 3.5, 5.9, 7.5], "optB88-vdW": [1.33, 1.33, 3.9, 6.2, 7.8], "RPBE": [0.2, 0.2, 13.0, 13.1, 13.1], "log10_prefactor": 17.8}, {"step": "(CH3)3CNH2* → CH3C(CH2)(CH3)NH2* + H*", "values": "as above"}], "acac*": [{"step": "acac* → CH3C(O)CHC(CH2)O* + H*", "rev-vdW-DF2": [-0.05, 0.72, 7.3, 8.4, 9.2], "r²SCAN+rVV10": [-0.11, 0.85, 5.8, 7.2, 8.2], "optB88-vdW": [0.0, 0.74, 7.0, 8.2, 9.0], "RPBE": [0.05, 0.65, 7.9, 8.9, 9.7], "bonds_at_the_saddle": "C–H 1.47 Å", "log10_prefactor": 14.7}]}, "the_precursor_alone": {"about": "One dose and purge of the precursor on the clean face at 400 °C, in rev-vdW-DF2's simulation.", "gases_given_off_less_taken_up_per_nm2": {"H2(g)": 11, "CO(g)": 6.3, "Ni(acac)2(g)": -1.6, "CH2CO(g)": 0.056}, "left_on_each_nm2": {"C2*": 4.7, "C*": 0.093}, "one_of_its_routes": "Ni(acac)2(g) → Ni(s) + 4 CO(g) + 7 H2(g) + 3 C2*", "steps": [{"step": "Ni(acac)2(g) → Ni(acac)2*", "values": "as above"}, {"step": "Ni(acac)2* → Ni(CH3C(O)CHC(CH2)O)(acac)* + H*", "values": "as above"}, {"step": "Ni(CH3C(O)CHC(CH2)O)(acac)* → Ni(acac)* + CH3C(O)CHC(CH2)O*", "rev-vdW-DF2": [0.56, 0.98, 3.1, 5.0, 6.2], "r²SCAN+rVV10": [0.72, 1.06, 2.3, 4.2, 5.6], "optB88-vdW": [0.54, 0.96, 3.4, 5.2, 6.4], "RPBE": [-0.55, 0.63, 6.8, 8.0, 8.8], "bonds_at_the_saddle": "Ni–O 2.53 Å", "log10_prefactor": 13.6}, {"step": "Ni(acac)* → Ni(CH3C(O)CHC(CH2)O)* + H*", "rev-vdW-DF2": [-0.26, 0.46, 8.8, 9.4, 9.8], "r²SCAN+rVV10": [-0.41, 0.36, 9.8, 10.2, 10.5], "optB88-vdW": [-0.16, 0.6, 7.3, 8.1, 8.7], "RPBE": [0.6, 1.32, -0.3, 1.8, 3.3], "bonds_at_the_saddle": "C–H 1.45 Å", "log10_prefactor": 13.4}, {"step": "Ni(CH3C(O)CHC(CH2)O)* → Ni* + CH3C(O)CHC(CH2)O*", "rev-vdW-DF2": [0.57, 0.85, 4.1, 5.7, 6.8], "r²SCAN+rVV10": [0.6, 0.94, 3.2, 4.9, 6.1], "optB88-vdW": [0.65, 0.84, 4.2, 5.8, 6.8], "RPBE": [0.79, 0.92, 3.3, 5.0, 6.2], "bonds_at_the_saddle": "Ni–O 2.52 Å", "log10_prefactor": 13.1}, {"step": "CH3C(O)CHC(CH2)O* → CH2C(O)CHC(CH2)O* + H*", "times": "2", "rev-vdW-DF2": [-0.03, 0.59, 7.7, 8.6, 9.2], "r²SCAN+rVV10": [-0.01, 0.77, 5.8, 7.0, 7.9], "optB88-vdW": [0.06, 0.66, 7.0, 8.0, 8.7], "RPBE": [0.25, 0.73, 6.3, 7.4, 8.2], "bonds_at_the_saddle": "C–H 1.47 Å", "log10_prefactor": 13.8}, {"step": "CH2C(O)CHC(CH2)O* → CH2C(O)CHCO* + CH2*", "times": "2", "rev-vdW-DF2": [0.37, 0.98, 4.1, 5.8, 7.0], "r²SCAN+rVV10": [0.48, 1.06, 3.2, 5.1, 6.4], "optB88-vdW": [0.49, 1.02, 3.7, 5.4, 6.7], "RPBE": [0.43, 0.96, 4.3, 5.9, 7.1], "bonds_at_the_saddle": "C–C 2.04 Å", "log10_prefactor": 14.4}, {"step": "CH2C(O)CHCO* → CH2C(CH)O* + CO*", "times": "2", "rev-vdW-DF2": [-0.39, 0.61, 7.4, 8.5, 9.2], "r²SCAN+rVV10": [-0.12, 0.84, 4.9, 6.4, 7.5], "optB88-vdW": [-0.4, 0.62, 7.3, 8.4, 9.2], "RPBE": [-0.54, 0.52, 8.3, 9.2, 9.9], "bonds_at_the_saddle": "C–C 1.86 Å", "log10_prefactor": 13.8}, {"step": "CH2C(CH)O* → CH2CO* + CH*", "times": "2", "rev-vdW-DF2": [-0.19, 0.53, 8.0, 9.0, 9.7], "r²SCAN+rVV10": [0.01, 0.6, 7.3, 8.4, 9.2], "optB88-vdW": [-0.16, 0.54, 7.9, 8.9, 9.6], "RPBE": [-0.27, 0.49, 8.5, 9.4, 10.0], "bonds_at_the_saddle": "C–C 1.92 Å", "log10_prefactor": 13.7}, {"step": "CH2CO* → CHCO* + H*", "times": "2", "rev-vdW-DF2": [-0.42, 0.43, 10.0, 10.6, 11.0], "r²SCAN+rVV10": [-0.39, 0.49, 9.4, 10.1, 10.6], "optB88-vdW": [-0.33, 0.55, 8.8, 9.6, 10.2], "RPBE": [-0.35, 0.49, 9.4, 10.0, 10.5], "bonds_at_the_saddle": "C–H 1.39 Å", "log10_prefactor": 14.4}, {"step": "CHCO* → CO* + CH*", "times": "2", "rev-vdW-DF2": [-0.83, 0.31, 10.2, 10.8, 11.2], "r²SCAN+rVV10": [-0.58, 0.49, 8.3, 9.2, 9.8], "optB88-vdW": [-0.88, 0.3, 10.3, 10.9, 11.2], "RPBE": [-0.91, 0.24, 10.9, 11.4, 11.7], "bonds_at_the_saddle": "C–C 1.80 Å", "log10_prefactor": 13.5}, {"step": "CO* → CO(g)", "times": "4", "rev-vdW-DF2": [2.01, 2.01, -4.7, -1.1, 1.4], "r²SCAN+rVV10": [2.03, 2.03, -4.9, -1.3, 1.2], "optB88-vdW": [1.93, 1.93, -3.9, -0.4, 2.0], "RPBE": [1.48, 1.48, 1.0, 3.6, 5.4], "log10_prefactor": 16.5}, {"step": "CH2* → CH* + H*", "times": "2", "rev-vdW-DF2": [-0.38, 0.29, 10.8, 11.2, 11.5], "r²SCAN+rVV10": [-0.29, 0.35, 10.0, 10.6, 11.0], "optB88-vdW": [-0.36, 0.31, 10.5, 10.9, 11.3], "RPBE": [-0.33, 0.32, 10.4, 10.9, 11.3], "bonds_at_the_saddle": "C–H 1.67 Å", "log10_prefactor": 13.7}, {"step": "2 CH* → C2H2*", "times": "3", "rev-vdW-DF2": [-0.32, 0.75, 5.0, 6.5, 7.4], "r²SCAN+rVV10": [-0.52, 0.66, 6.0, 7.3, 8.1], "optB88-vdW": [-0.28, 0.78, 4.6, 6.1, 7.2], "RPBE": [-0.31, 0.78, 4.7, 6.2, 7.2], "bonds_at_the_saddle": "C–C 1.90 Å", "log10_prefactor": 13.0}, {"step": "C2H2* → CHC* + H*", "times": "3", "rev-vdW-DF2": [0.31, 1.13, 2.9, 4.8, 6.1], "r²SCAN+rVV10": [0.29, 1.13, 2.9, 4.8, 6.2], "optB88-vdW": [0.34, 1.17, 2.4, 4.4, 5.8], "RPBE": [0.39, 1.24, 1.7, 3.9, 5.3], "bonds_at_the_saddle": "C–H 1.77 Å", "log10_prefactor": 14.7}, {"step": "CHC* → C2* + H*", "times": "3", "rev-vdW-DF2": [0.51, 1.3, 1.0, 3.1, 4.7], "r²SCAN+rVV10": [0.42, 1.28, 1.2, 3.3, 4.8], "optB88-vdW": [0.53, 1.35, 0.4, 2.6, 4.2], "RPBE": [0.57, 1.35, 0.4, 2.7, 4.3], "bonds_at_the_saddle": "C–H 1.46 Å", "log10_prefactor": 14.5}, {"step": "2 H* → H2*, with no saddle by assumption", "times": "7", "note": "Many starts of H2* fell apart as they relaxed on the learned potential PET-MAD, so the simulation lets it split and rejoin with no saddle, beside any path that has one. DFT didn't test that.", "reaction_energy_eV": {"rev-vdW-DF2": 0.82, "r²SCAN+rVV10": 0.85, "optB88-vdW": 0.79, "RPBE": 0.76}}, {"step": "H2* → H2(g)", "times": "7", "rev-vdW-DF2": [0.26, 0.26, 11.8, 12.2, 12.4], "r²SCAN+rVV10": [0.35, 0.35, 10.9, 11.4, 11.7], "optB88-vdW": [0.2, 0.2, 12.5, 12.7, 12.9], "RPBE": [0.0, 0.0, 13.0, 13.1, 13.1], "log10_prefactor": 14.4}, {"step": "Ni* → Ni(s)", "values": "as above"}]}, "by_thermodynamics": {"about": "Each reactant's most favourable overall reaction by itself or with the film, whatever its rate, among the calculated solids and this network's gases, by rev-vdW-DF2's free energy at 300 °C.", "Ni(acac)2": {"reaction": "Ni(acac)2(g) → Ni(s) + 9/2 C(s) + 2 CO2(g) + 7/2 CH4(g)", "electronic energy, and free energy at 200, 300 and 400 °C with each gas at 1 bar, in eV": {"rev-vdW-DF2": [-2.75, -5.83, -6.41, -6.97], "r²SCAN+rVV10": [-2.54, -5.63, -6.2, -6.77], "optB88-vdW": [-2.71, -5.79, -6.37, -6.93], "RPBE": [-3.05, -6.14, -6.71, -7.27]}, "agreement": "The functionals agree on the sign at 300 °C, where they differ by up to 0.51 eV, or 8% of its mean size."}, "(CH3)3CNH2": {"reaction": "(CH3)3CNH2(g) → 5/4 C(s) + 1/2 N2(g) + 11/4 CH4(g)", "electronic energy, and free energy at 200, 300 and 400 °C with each gas at 1 bar, in eV": {"rev-vdW-DF2": [-0.53, -2.19, -2.48, -2.77], "r²SCAN+rVV10": [-0.49, -2.15, -2.44, -2.73], "optB88-vdW": [-0.62, -2.29, -2.58, -2.87], "RPBE": [-0.92, -2.58, -2.88, -3.17]}, "agreement": "The functionals agree on the sign at 300 °C, where they differ by up to 0.44 eV, or 17% of its mean size."}}, "decomposition_in_the_gas": {"method": "Single points in Gaussian bases in our DFT code, on PBE0-D3(BJ) structures, for the single steps that a search with the learned potential OrbMol-v2 found likeliest. Saddles have transition-state theory's rates, and bonds that break without one a ceiling, from rejoining at every collision. The rates are for 10 Pa of the vapour in 100 Pa of N2, and are forward ones alone, so less is lost where the products rejoin. Surfaces, chains and routes of several steps aren't counted, and can be far faster. Against 5 measured rates of silanes' and aluminium alkyls' eliminations at high pressure, the rates were off by a mean factor of 18.1 in ωB97M-V, 19.8 in PBE0-D3(BJ) and 86.0 in r²SCAN-D4. As free-energy barriers, in ωB97M-V, 8 differences between them of over 0.2 eV (0.68 on average) were 29% off, and 100% had the right sign. So ωB97M-V missed our pass mark (tenfold, with differences under 50% off and 85% right in sign). No transition metal's rate was checked, nor the slowing at low pressure. These rates aren't in the simulation.", "Ni(acac)2": {"fastest_at_400_°C": "Ni(acac)2 → Ni(acac)(CH3) + CH3C(O)CHCO", "doubts": ["Some of these results are doubtful; see the notes after them."], "log10 of a ceiling on the calculated channels' forward rate per second at 200, 300 and 400 °C": {"ωB97M-V": [-10.2, -6.0, -3.0], "PBE0-D3(BJ)": [-9.4, -5.3, -2.4], "r²SCAN-D4": [-10.0, -4.3, -0.3], "ωB97M(2)": [-12.4, -6.2, -1.9], "CCSD(T)": [-10.5, -4.7, -0.6]}, "notes_on_the_results": {"doubts": ["The fastest channel, Ni(acac)2 → Ni(acac)(CH3) + CH3C(O)CHCO, needs a change of spin, so its real rate may be lower by many powers of ten.", "ωB97M-V's barrier of Ni(acac)2 → Ni(acac)(CH3) + CH3C(O)CHCO is 31 kJ/mol above CCSD(T)'s 192 (both electronic), so the main value is unsure."]}}, "(CH3)3CNH2": {"fastest_at_400_°C": "(CH3)3CNH2 → CH3C(CH3)NH2 + CH3", "log10 of a ceiling on the calculated channels' forward rate per second at 200, 300 and 400 °C": {"ωB97M-V": [-17.9, -11.6, -7.0], "PBE0-D3(BJ)": [-16.1, -9.9, -5.6], "r²SCAN-D4": [-13.8, -7.9, -3.9], "ωB97M(2)": [-18.6, -12.3, -7.6], "CCSD(T)": [-18.3, -11.8, -7.1]}}}}, "simulated_growth": {"about": "Simulated every 25 °C. Growth is the metal's atoms a nm² in the last cycle, and counts from 0.15. It's unlimited, as in chemical vapour deposition, if it's over 30 or if a dose of the precursor by itself still deposits over a quarter as much after 200 to 1,900 s of it, on the shared steps, which lack any traps or routes that this cycle's add. That deposit may then still be changing, by tenfold or more. What one reactant deposits otherwise is named at about that share, and etching is a net loss of the metal. Such rates assume an endless supply of gas. Self-limited growth needn't be saturated, since the cycle may clear the residues that stop a reactant by itself. A window is where growth is self-limited, the metal's share of the deposit is within 9 at.% of the film's, the precursor doesn't go on depositing with its residues, and no foreign solid is named. One is named only if it's favoured at the end of every dose (in unlimited growth, of the precursor's), among the elements and the incomplete set of compounds, nearly all binary, that were calculated. The face also has to hold over one atom a nm² of each of its foreign elements, even if only in whole ligands, so a solid may be favoured within a window too. Of several, the one that gains most for each of its atoms is named, though another may be more stable. All four functionals put every checked deposition from a halide, a carbonyl or RuO4 too far uphill, by about half of its enthalpy's mean size, so a lack of growth, or etching, may be false even where they agree.", "doubt": "With no Hubbard U, rev-vdW-DF2 forms NiO from its elements with a static energy of -1.50 eV, 40% less in size than r²SCAN+rVV10's -2.51, so it may miss an oxide. The precursor's carbon has no sink in the model's main runs, so any that stays shuts the face, and limits the growth by assumption. A lack of deposition by the precursor alone, or a window's upper end, is therefore no sign that it's stable. In the other limit, if its carbon can also become graphite with no barrier, which may be too easy, the precursor alone first goes on depositing at 225 °C in rev-vdW-DF2. Only bare C atoms and chains become graphite, so any other fragments can jam the face, and delay that by over 100 K.", "rev-vdW-DF2": {"outcomes": {"50 to 650 °C": "no growth of Ni, with solid C favoured"}, "°C": [100, 150, 200, 250, 300, 350, 400], "Ni in a cycle": [0, 0, 0, 0, 0, 0, 0], "Ni from the precursor alone, with no sink for its carbon": [0, 0, 0, 0, 0, 0, 0], "Ni from the precursor alone, if its residues can form solids, and its carbon graphite, with no barrier": [0, 0, 0.069, 2.1, 30, 280, 1900], "C left in broken ligands by its first dose": [9.5, 9.5, 9.4, 9.0, 9.5, 9.5, 9.5], "at_400_°C_where_the_cycles_give_no_growth": {"left_on_each_nm2": {"CCC*": 5.3}}}, "r²SCAN+rVV10": {"outcomes": {"50 to 650 °C": "no growth of Ni, with solid C favoured"}, "°C": [100, 150, 200, 250, 300, 350, 400], "Ni in a cycle": [0, 0, 0, 0, 0, 0, 0], "Ni from the precursor alone, with no sink for its carbon": [0, 0, 0, 0, 0, 0, 0], "Ni from the precursor alone, if its residues can form solids, and its carbon graphite, with no barrier": [0, 0.014, 0.41, 8.4, 110, 990, 6300], "C left in broken ligands by its first dose": [8.1, 9.5, 9.5, 9.5, 9.5, 9.5, 9.5], "at_400_°C_where_the_cycles_give_no_growth": {"left_on_each_nm2": {"CCC*": 5.3}}}, "optB88-vdW": {"outcomes": {"50 to 650 °C": "no growth of Ni, with solid C favoured"}, "°C": [100, 150, 200, 250, 300, 350, 400], "Ni in a cycle": [0, 0, 0, 0, 0, 0, 0], "Ni from the precursor alone, with no sink for its carbon": [0, 0, 0, 0, 0, 0, 0], "Ni from the precursor alone, if its residues can form solids, and its carbon graphite, with no barrier": [0, 0.018, 0.35, 8.0, 100, 850, 5300], "C left in broken ligands by its first dose": [9.7, 9.5, 9.4, 9.4, 9.5, 9.5, 9.5], "at_400_°C_where_the_cycles_give_no_growth": {"left_on_each_nm2": {"CCC*": 5.3}}}, "RPBE": {"outcomes": {"50 to 575 °C": "no growth of Ni", "600 to 650 °C": "no growth of Ni, with solid C favoured"}, "°C": [100, 150, 200, 250, 300, 350, 400], "Ni in a cycle": [0, 0, 0, 0, 0, 0, 0], "Ni from the precursor alone, with no sink for its carbon": [0, 0, 0, 0, 0, 0, 0], "Ni from the precursor alone, if its residues can form solids, and its carbon graphite, with no barrier": [0, 0, 0, 0, 0, 0, 0], "C left in broken ligands by its first dose": [0, 0, 0, 0, 0, 0, 0], "at_400_°C_where_the_cycles_give_no_growth": {"left_on_each_nm2": {}}}, "rev-vdW-DF2, if every adsorbate crowds every other": {"50 to 650 °C": "no growth of Ni, with solid C favoured"}}, "one_simulated_cycle": {"about": "Cycle 100 of rev-vdW-DF2's simulation at 400 °C, on each nm². Only the largest amounts are given.", "doses": [{"dose": "Ni(acac)2", "gases_given_off_less_taken_up": {}, "left_after_its_purge": {"CCC*": 5.3}}, {"dose": "(CH3)3CNH2", "gases_given_off_less_taken_up": {}, "left_after_its_purge": {"CCC*": 5.3}}]}, "simulated_window_up_to_400_°C": {"rev-vdW-DF2": "none", "r²SCAN+rVV10": "none", "optB88-vdW": "none", "RPBE": "none", "agreement": "No functional has one.", "rev-vdW-DF2, if every adsorbate crowds every other": "none"}}